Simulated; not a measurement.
{"series": "dissociative adsorption, as the face changes (reaction: H₂O(g) → OH* + H*; crystal: Ge; cover of the other sites: none)", "what_changes": "the face", "about": "These values are gathered from the members' own records, and the series may have further members that aren't given here. A pair of members is compared in the methods that have both. The methods disagree on it if two put it in opposite orders, each by more than any stated margin, and it's otherwise too close to tell if one is within that margin. Signs are counted likewise. A percentage is null where the mean size is within the margin. Agreement between methods doesn't show that they're right.", "quantities": [{"quantity": "the barrier from the lowest earlier minimum on the surface to the saddle, in eV", "methods_and_checks": ["Plane-wave PAW DFT on slabs in the DFT code, with no zero-point terms. A learned potential proposed the structures, r²SCAN+rVV10 converged them, and any other method is a single point on those. This sort of step missed our check against measurements. Against 3 measured activation energies of hydrides' and HCl's sticking on Si(001) and Ge(001), with zero-point terms added and the lowest of our mechanisms for each, r²SCAN+rVV10 was off by 0.33 eV on average (98% of their mean size), and too low in each. On the same structures the error was 0.26 eV (77%) in HSE06-D3(BJ), 0.21 eV (62%) in rev-vdW-DF2, 0.19 eV (57%) in RPBE. An apparent activation energy of sticking is only a rough measure of the saddle's energy from the gas. RPBE has no dispersion term, so can put a state that dispersion binds, as it does a large adsorbed molecule, far too high. The methods' agreement is therefore also counted without it."], "members": [{"member": "(001)-2×1, at the two atoms of one dimer (bare Ge and bare Ge)", "r²SCAN+rVV10": 0.79, "HSE06-D3(BJ)": 0.94, "rev-vdW-DF2": 0.83, "RPBE": 0.91}, {"member": "(111)-2×2 with adatoms, at an adatom and the nearest rest atom (bare Ge and bare Ge)", "r²SCAN+rVV10": 0.59, "HSE06-D3(BJ)": 0.75, "rev-vdW-DF2": 0.67, "RPBE": 0.85}], "agreement": {"margin": 0.03, "all methods but RPBE": {"on_each_member's_sign": {"agree": 2, "disagree": 0}, "on_each_pair's_order": {"agree": 1, "disagree": 0}}, "all methods": {"on_each_member's_sign": {"agree": 2, "disagree": 0}, "on_each_pair's_order": {"agree": 1, "disagree": 0}}, "HSE06-D3(BJ) against r²SCAN+rVV10": {"on_each_member's_sign": {"agree": 2, "disagree": 0}, "on_each_pair's_order": {"agree": 1, "disagree": 0}, "mean_difference": 0.155, "mean_absolute_difference_as_percent_of_the_mean_size": 22.5, "mean_absolute_difference_in_changes_between_members_as_percent_of_their_mean_size": 5.0}, "rev-vdW-DF2 against r²SCAN+rVV10": {"on_each_member's_sign": {"agree": 2, "disagree": 0}, "on_each_pair's_order": {"agree": 1, "disagree": 0}, "mean_difference": 0.06, "mean_absolute_difference_as_percent_of_the_mean_size": 8.7, "mean_absolute_difference_in_changes_between_members_as_percent_of_their_mean_size": 20.0}, "RPBE against r²SCAN+rVV10": {"on_each_member's_sign": {"agree": 2, "disagree": 0}, "on_each_pair's_order": {"agree": 1, "disagree": 0}, "mean_difference": 0.19, "mean_absolute_difference_as_percent_of_the_mean_size": 27.5, "mean_absolute_difference_in_changes_between_members_as_percent_of_their_mean_size": 70.0}}}, {"quantity": "the largest rise on the whole way from the reactants to the products, any desorption included, in eV", "methods_and_checks": ["Plane-wave PAW DFT on slabs in the DFT code, with no zero-point terms. A learned potential proposed the structures, r²SCAN+rVV10 converged them, and any other method is a single point on those. This sort of step missed our check against measurements. Against 3 measured activation energies of hydrides' and HCl's sticking on Si(001) and Ge(001), with zero-point terms added and the lowest of our mechanisms for each, r²SCAN+rVV10 was off by 0.33 eV on average (98% of their mean size), and too low in each. On the same structures the error was 0.26 eV (77%) in HSE06-D3(BJ), 0.21 eV (62%) in rev-vdW-DF2, 0.19 eV (57%) in RPBE. An apparent activation energy of sticking is only a rough measure of the saddle's energy from the gas. RPBE has no dispersion term, so can put a state that dispersion binds, as it does a large adsorbed molecule, far too high. The methods' agreement is therefore also counted without it."], "members": [{"member": "(001)-2×1, at the two atoms of one dimer (bare Ge and bare Ge)", "r²SCAN+rVV10": 0.79, "HSE06-D3(BJ)": 0.94, "rev-vdW-DF2": 0.83, "RPBE": 0.91}, {"member": "(111)-2×2 with adatoms, at an adatom and the nearest rest atom (bare Ge and bare Ge)", "r²SCAN+rVV10": 0.59, "HSE06-D3(BJ)": 0.75, "rev-vdW-DF2": 0.67, "RPBE": 0.85}], "agreement": {"margin": 0.03, "all methods but RPBE": {"on_each_member's_sign": {"agree": 2, "disagree": 0}, "on_each_pair's_order": {"agree": 1, "disagree": 0}}, "all methods": {"on_each_member's_sign": {"agree": 2, "disagree": 0}, "on_each_pair's_order": {"agree": 1, "disagree": 0}}, "HSE06-D3(BJ) against r²SCAN+rVV10": {"on_each_member's_sign": {"agree": 2, "disagree": 0}, "on_each_pair's_order": {"agree": 1, "disagree": 0}, "mean_difference": 0.155, "mean_absolute_difference_as_percent_of_the_mean_size": 22.5, "mean_absolute_difference_in_changes_between_members_as_percent_of_their_mean_size": 5.0}, "rev-vdW-DF2 against r²SCAN+rVV10": {"on_each_member's_sign": {"agree": 2, "disagree": 0}, "on_each_pair's_order": {"agree": 1, "disagree": 0}, "mean_difference": 0.06, "mean_absolute_difference_as_percent_of_the_mean_size": 8.7, "mean_absolute_difference_in_changes_between_members_as_percent_of_their_mean_size": 20.0}, "RPBE against r²SCAN+rVV10": {"on_each_member's_sign": {"agree": 2, "disagree": 0}, "on_each_pair's_order": {"agree": 1, "disagree": 0}, "mean_difference": 0.19, "mean_absolute_difference_as_percent_of_the_mean_size": 27.5, "mean_absolute_difference_in_changes_between_members_as_percent_of_their_mean_size": 70.0}}}, {"quantity": "the saddle's energy from the gas, in eV", "methods_and_checks": ["Plane-wave PAW DFT on slabs in the DFT code, with no zero-point terms. A learned potential proposed the structures, r²SCAN+rVV10 converged them, and any other method is a single point on those. This sort of step missed our check against measurements. Against 3 measured activation energies of hydrides' and HCl's sticking on Si(001) and Ge(001), with zero-point terms added and the lowest of our mechanisms for each, r²SCAN+rVV10 was off by 0.33 eV on average (98% of their mean size), and too low in each. On the same structures the error was 0.26 eV (77%) in HSE06-D3(BJ), 0.21 eV (62%) in rev-vdW-DF2, 0.19 eV (57%) in RPBE. An apparent activation energy of sticking is only a rough measure of the saddle's energy from the gas. RPBE has no dispersion term, so can put a state that dispersion binds, as it does a large adsorbed molecule, far too high. The methods' agreement is therefore also counted without it."], "members": [{"member": "(001)-2×1, at the two atoms of one dimer (bare Ge and bare Ge)", "r²SCAN+rVV10": 0.14, "HSE06-D3(BJ)": 0.37, "rev-vdW-DF2": 0.35, "RPBE": 0.72}, {"member": "(111)-2×2 with adatoms, at an adatom and the nearest rest atom (bare Ge and bare Ge)", "r²SCAN+rVV10": 0.31, "HSE06-D3(BJ)": 0.47, "rev-vdW-DF2": 0.43, "RPBE": 0.81}], "agreement": {"margin": 0.03, "all methods but RPBE": {"on_each_member's_sign": {"agree": 2, "disagree": 0}, "on_each_pair's_order": {"agree": 1, "disagree": 0}}, "all methods": {"on_each_member's_sign": {"agree": 2, "disagree": 0}, "on_each_pair's_order": {"agree": 1, "disagree": 0}}, "HSE06-D3(BJ) against r²SCAN+rVV10": {"on_each_member's_sign": {"agree": 2, "disagree": 0}, "on_each_pair's_order": {"agree": 1, "disagree": 0}, "mean_difference": 0.195, "mean_absolute_difference_as_percent_of_the_mean_size": 86.7, "mean_absolute_difference_in_changes_between_members_as_percent_of_their_mean_size": 41.2}, "rev-vdW-DF2 against r²SCAN+rVV10": {"on_each_member's_sign": {"agree": 2, "disagree": 0}, "on_each_pair's_order": {"agree": 1, "disagree": 0}, "mean_difference": 0.165, "mean_absolute_difference_as_percent_of_the_mean_size": 73.3, "mean_absolute_difference_in_changes_between_members_as_percent_of_their_mean_size": 52.9}, "RPBE against r²SCAN+rVV10": {"on_each_member's_sign": {"agree": 2, "disagree": 0}, "on_each_pair's_order": {"agree": 1, "disagree": 0}, "mean_difference": 0.54, "mean_absolute_difference_as_percent_of_the_mean_size": 240.0, "mean_absolute_difference_in_changes_between_members_as_percent_of_their_mean_size": 47.1}}}, {"quantity": "the adsorption energy, in eV", "methods_and_checks": ["Plane-wave PAW DFT on slabs in the DFT code, with no zero-point terms. A learned potential proposed the structures, r²SCAN+rVV10 converged them, and any other method is a single point on those. This sort of step missed our check against measurements. Against 3 measured activation energies of hydrides' and HCl's sticking on Si(001) and Ge(001), with zero-point terms added and the lowest of our mechanisms for each, r²SCAN+rVV10 was off by 0.33 eV on average (98% of their mean size), and too low in each. On the same structures the error was 0.26 eV (77%) in HSE06-D3(BJ), 0.21 eV (62%) in rev-vdW-DF2, 0.19 eV (57%) in RPBE. An apparent activation energy of sticking is only a rough measure of the saddle's energy from the gas. RPBE has no dispersion term, so can put a state that dispersion binds, as it does a large adsorbed molecule, far too high. The methods' agreement is therefore also counted without it."], "members": [{"member": "(001)-2×1, at the two atoms of one dimer (bare Ge and bare Ge)", "r²SCAN+rVV10": -0.65, "HSE06-D3(BJ)": -0.57, "rev-vdW-DF2": -0.48, "RPBE": -0.19}, {"member": "(111)-2×2 with adatoms, at an adatom and the nearest rest atom (bare Ge and bare Ge)", "r²SCAN+rVV10": -0.28, "HSE06-D3(BJ)": -0.29, "rev-vdW-DF2": -0.24, "RPBE": -0.04}], "agreement": {"margin": 0.03, "all methods but RPBE": {"on_each_member's_sign": {"agree": 2, "disagree": 0}, "on_each_pair's_order": {"agree": 1, "disagree": 0}}, "all methods": {"on_each_member's_sign": {"agree": 2, "disagree": 0}, "on_each_pair's_order": {"agree": 1, "disagree": 0}}, "HSE06-D3(BJ) against r²SCAN+rVV10": {"on_each_member's_sign": {"agree": 2, "disagree": 0}, "on_each_pair's_order": {"agree": 1, "disagree": 0}, "mean_difference": 0.035, "mean_absolute_difference_as_percent_of_the_mean_size": 9.7, "mean_absolute_difference_in_changes_between_members_as_percent_of_their_mean_size": 24.3}, "rev-vdW-DF2 against r²SCAN+rVV10": {"on_each_member's_sign": {"agree": 2, "disagree": 0}, "on_each_pair's_order": {"agree": 1, "disagree": 0}, "mean_difference": 0.105, "mean_absolute_difference_as_percent_of_the_mean_size": 22.6, "mean_absolute_difference_in_changes_between_members_as_percent_of_their_mean_size": 35.1}, "RPBE against r²SCAN+rVV10": {"on_each_member's_sign": {"agree": 2, "disagree": 0}, "on_each_pair's_order": {"agree": 1, "disagree": 0}, "mean_difference": 0.35, "mean_absolute_difference_as_percent_of_the_mean_size": 75.3, "mean_absolute_difference_in_changes_between_members_as_percent_of_their_mean_size": 59.5}}}, {"quantity": "the reaction energy, in eV", "methods_and_checks": ["Plane-wave PAW DFT on slabs in the DFT code, with no zero-point terms. A learned potential proposed the structures, r²SCAN+rVV10 converged them, and any other method is a single point on those. This sort of step missed our check against measurements. Against 3 measured activation energies of hydrides' and HCl's sticking on Si(001) and Ge(001), with zero-point terms added and the lowest of our mechanisms for each, r²SCAN+rVV10 was off by 0.33 eV on average (98% of their mean size), and too low in each. On the same structures the error was 0.26 eV (77%) in HSE06-D3(BJ), 0.21 eV (62%) in rev-vdW-DF2, 0.19 eV (57%) in RPBE. An apparent activation energy of sticking is only a rough measure of the saddle's energy from the gas. RPBE has no dispersion term, so can put a state that dispersion binds, as it does a large adsorbed molecule, far too high. The methods' agreement is therefore also counted without it."], "members": [{"member": "(001)-2×1, at the two atoms of one dimer (bare Ge and bare Ge)", "r²SCAN+rVV10": -1.27, "HSE06-D3(BJ)": -1.1, "rev-vdW-DF2": -0.89, "RPBE": -0.62}, {"member": "(111)-2×2 with adatoms, at an adatom and the nearest rest atom (bare Ge and bare Ge)", "r²SCAN+rVV10": -0.81, "HSE06-D3(BJ)": -0.75, "rev-vdW-DF2": -0.47, "RPBE": -0.3}], "agreement": {"margin": 0.03, "all methods but RPBE": {"on_each_member's_sign": {"agree": 2, "disagree": 0}, "on_each_pair's_order": {"agree": 1, "disagree": 0}}, "all methods": {"on_each_member's_sign": {"agree": 2, "disagree": 0}, "on_each_pair's_order": {"agree": 1, "disagree": 0}}, "HSE06-D3(BJ) against r²SCAN+rVV10": {"on_each_member's_sign": {"agree": 2, "disagree": 0}, "on_each_pair's_order": {"agree": 1, "disagree": 0}, "mean_difference": 0.115, "mean_absolute_difference_as_percent_of_the_mean_size": 11.1, "mean_absolute_difference_in_changes_between_members_as_percent_of_their_mean_size": 23.9}, "rev-vdW-DF2 against r²SCAN+rVV10": {"on_each_member's_sign": {"agree": 2, "disagree": 0}, "on_each_pair's_order": {"agree": 1, "disagree": 0}, "mean_difference": 0.36, "mean_absolute_difference_as_percent_of_the_mean_size": 34.6, "mean_absolute_difference_in_changes_between_members_as_percent_of_their_mean_size": 8.7}, "RPBE against r²SCAN+rVV10": {"on_each_member's_sign": {"agree": 2, "disagree": 0}, "on_each_pair's_order": {"agree": 1, "disagree": 0}, "mean_difference": 0.58, "mean_absolute_difference_as_percent_of_the_mean_size": 55.8, "mean_absolute_difference_in_changes_between_members_as_percent_of_their_mean_size": 30.4}}}]}